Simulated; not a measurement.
{"series": "Capture at the (-2/-3) level of Os on a cation's site, in several hosts", "what_changes": "the host", "about": "These values are gathered from the members' own records, and the series may have further members that aren't given here. A pair of members is compared in the methods that have both. The methods disagree on it if two put it in opposite orders, each by more than any stated margin, and it's otherwise too close to tell if one is within that margin. Signs are counted likewise. A percentage is null where the mean size is within the margin. Agreement between methods doesn't show that they're right.", "quantities": [{"quantity": "the level above the valence band, in eV", "methods_and_checks": ["DFT, in supercells of 120 to 224 sites, with the screened hybrid HSE06, r²SCAN with 1/ε∞ of exact exchange (DD-r²SCAN), the middle-range hybrid HISS and plain r²SCAN. Each has its own band edges and its own curves, along the line between the two charges' minima. A small v is a vacancy. HSE06's levels passed their lab check, missing 55 measured ones, mostly in Si, Ge and GaN, by 0.13 eV on average (10% of the gap), while HISS's and r²SCAN's failed it. HSE06's differences within a host missed by 0.14 eV, nearly their own mean size, its only three in oxides were about 0.4 eV too shallow, and no gate oxide or silicon nitride was checked."], "members": [{"member": "Os_Al in wurtzite AlN", "HSE06": 5.26, "DD-r²SCAN": 5.87, "HISS": 6.0, "r²SCAN": 4.59}, {"member": "Os_Hf in monoclinic HfO₂", "note": "-3 is never the stable charge. Its own record has further notes.", "HSE06": 5.05, "DD-r²SCAN": 5.46, "HISS": 5.9, "r²SCAN": 4.13}, {"member": "Os_Si in β-Si₃N₄", "note": "-2 is never the stable charge. Its own record has further notes.", "HSE06": 4.1, "DD-r²SCAN": 4.63, "HISS": 4.67, "r²SCAN": 3.48}, {"member": "Os_Si in α-quartz SiO₂", "note": "Its own record has further notes.", "HSE06": 7.24, "DD-r²SCAN": 8.75, "HISS": 7.91, "r²SCAN": 6.39}, {"member": "Os_Al in α-Al₂O₃", "note": "-2 is never the stable charge. Its own record has further notes.", "HSE06": 7.04, "DD-r²SCAN": 8.46, "HISS": 8.0, "r²SCAN": 6.21}], "agreement": {"margin": 0.03, "all methods": {"on_each_member's_sign": {"agree": 5, "disagree": 0}, "on_each_pair's_order": {"agree": 9, "disagree": 1}}, "DD-r²SCAN against HSE06": {"on_each_member's_sign": {"agree": 5, "disagree": 0}, "on_each_pair's_order": {"agree": 10, "disagree": 0}, "mean_difference": 0.896, "mean_absolute_difference_as_percent_of_the_mean_size": 15.6, "mean_absolute_difference_in_changes_between_members_as_percent_of_their_mean_size": 37.4}, "HISS against HSE06": {"on_each_member's_sign": {"agree": 5, "disagree": 0}, "on_each_pair's_order": {"agree": 9, "disagree": 1}, "mean_difference": 0.758, "mean_absolute_difference_as_percent_of_the_mean_size": 13.2, "mean_absolute_difference_in_changes_between_members_as_percent_of_their_mean_size": 11.6}, "r²SCAN against HSE06": {"on_each_member's_sign": {"agree": 5, "disagree": 0}, "on_each_pair's_order": {"agree": 10, "disagree": 0}, "mean_difference": -0.778, "mean_absolute_difference_as_percent_of_the_mean_size": 13.6, "mean_absolute_difference_in_changes_between_members_as_percent_of_their_mean_size": 9.4}}}, {"quantity": "the mean of the two charges' relaxation energies, in eV", "methods_and_checks": ["DFT, in supercells of 120 to 224 sites, with the screened hybrid HSE06, r²SCAN with 1/ε∞ of exact exchange (DD-r²SCAN), the middle-range hybrid HISS and plain r²SCAN. Each has its own band edges and its own curves, along the line between the two charges' minima. A small v is a vacancy. These missed their lab check: 20 in HSE06, mostly in GaN, were too large by 0.17 eV on average (53% of their mean), as an offset and not a factor, though changes within a host were good to 28%."], "members": [{"member": "Os_Al in wurtzite AlN", "HSE06": 0.92, "DD-r²SCAN": 0.99, "HISS": 1.01, "r²SCAN": 0.9}, {"member": "Os_Hf in monoclinic HfO₂", "note": "-3 is never the stable charge. Its own record has further notes. HSE06's, DD-r²SCAN's, HISS's and r²SCAN's rest on an extended curve.", "HSE06": 2.67, "HISS": 2.95}, {"member": "Os_Si in β-Si₃N₄", "note": "-2 is never the stable charge. Its own record has further notes.", "HSE06": 1.07, "DD-r²SCAN": 1.12, "HISS": 1.16, "r²SCAN": 1.01}, {"member": "Os_Si in α-quartz SiO₂", "note": "Its own record has further notes.", "HSE06": 1.51, "DD-r²SCAN": 1.6, "HISS": 1.59, "r²SCAN": 1.42}, {"member": "Os_Al in α-Al₂O₃", "note": "-2 is never the stable charge. Its own record has further notes. HSE06's and r²SCAN's rest on an extended curve.", "HSE06": 2.76, "DD-r²SCAN": 3.05, "HISS": 3.07, "r²SCAN": 2.72}]}, {"quantity": "the classical barrier to capturing an electron, in eV, where the level is in the gap and the curves give one under 2.5", "methods_and_checks": ["DFT, in supercells of 120 to 224 sites, with the screened hybrid HSE06, r²SCAN with 1/ε∞ of exact exchange (DD-r²SCAN), the middle-range hybrid HISS and plain r²SCAN. Each has its own band edges and its own curves, along the line between the two charges' minima. A small v is a vacancy. These missed their lab check: half of 16 in HSE06 were 0.12 to 2.3 eV where the measured activation energy is under 0.09, so a high one doesn't show that the real capture is slow."], "members": [{"member": "Os_Al in wurtzite AlN", "DD-r²SCAN": 0.01, "HISS": 0.04}, {"member": "Os_Hf in monoclinic HfO₂", "note": "-3 is never the stable charge. Its own record has further notes."}, {"member": "Os_Si in β-Si₃N₄", "note": "-2 is never the stable charge. Its own record has further notes. DD-r²SCAN's and HISS's rest on an extended curve."}, {"member": "Os_Si in α-quartz SiO₂", "note": "Its own record has further notes.", "DD-r²SCAN": 0.0, "HISS": 0.05}, {"member": "Os_Al in α-Al₂O₃", "note": "-2 is never the stable charge. Its own record has further notes."}]}]}